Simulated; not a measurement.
{"formula": "ZrSi2O6", "space_group": "C2/c", "property": "point defect", "of": {"defect": "interstitial H"}, "method": {"name": "DD-RSH-CAM supercell at one k-point, with the atoms held where r²SCAN left them after a search in PBEsol, and corrected for its size", "program": "VASP 6.6.1, with our DFT code for the band gap and the permittivities, and pydefect 0.10.1 for the correction", "known_error": "Hydrogen's levels were 0.13 eV from measured ones on average in eight semiconductors, though in wide gaps it came out deep where a shallow state is also seen."}, "notes": ["Charges from +1 to −1 were calculated, in a supercell of 72 atoms whose images lie 9.9 Å apart. There, at one mean-value k-point, away from Γ, VASP relaxed eleven defect structures with PBEsol, and then, with r²SCAN, the best at each charge that the defect held. A relaxation stops, often at its first step in the second functional, once it is predicted to gain under 4 meV more in the first or 8 meV in the second, and that gain is counted. One that runs out of steps may have up to 50 meV left. The size correction (after Kumagai and Oba) uses a static permittivity of 6.6 to 8.1 by axis.", "VASP then ran DD-RSH-CAM on four of the defect's structures and on the perfect cell, with the atoms held. Those are the states that were stable in r²SCAN or might become so, and the hybrid hasn't tested any other charge. The valence-band top is the perfect cell's highest level, moved by r²SCAN's step from its k-point to the true top, and the gap of 9.2 eV is DD-RSH-CAM's by our DFT code. DD-RSH-CAM's share of exact exchange falls from 100% at short range to 34% at long range, which is the inverse of the crystal's electronic permittivity, and is half way between at 0.3 Å. Where a band edge is made of d levels whose shell isn't full, DD-RSH-CAM's gap can be far too wide: by 1 to 3 eV in the monoxides from MnO to NiO (Liu et al., 2020, J. Phys.: Condens. Matter 32, 015502). In our tests it is 0.7 eV too wide in TiO₂, whose shell is empty, and in LiCoO₂, whose cobalt has no moment, it is 6.5 eV where HSE06 gives 4.2.", "Only its likeliest places were calculated, so a lower one may have been missed. Only the nearest neighbours are listed, so longer bonds may be left out.", "The remaining notes are on the crystal's structure and ground state.", "The gap in r²SCAN is typically 20 to 30% too narrow, by our tests."], "structure": {"cell": {"a": 9.901, "b": 9.202, "c": 5.373, "beta": 109.2}, "sites": [["Zr", "4e", 0, 0.1175, 0.25], ["Si", "8f", 0.2011, 0.4208, 0.2432], ["O", "8f", 0.1228, 0.0643, 0.6418], ["O", "8f", 0.1447, 0.2553, 0.2124], ["O", "8f", 0.1442, 0.4998, 0.9595]], "relaxed_in": "r²SCAN", "starting_structure": "a calculated one from the Alexandria database"}, "values": {"host_band_gap_eV": 9.17, "stable_charges": [1, -1], "transition_levels": [{"charges": "+1/-1", "above_valence_band_eV": 6.51, "below_conduction_band_eV": 2.67}]}, "ground_state": {"method": "r²SCAN", "program": "our DFT code", "energy_above_hull_meV_per_atom": 58, "magnetic_order": "none"}, "notes_on_the_results": {"notes": ["As the Fermi level rises through the gap, the defect's charge goes from +1 to −1. (+1/−1) lies 6.51 eV above the valence-band top and 2.67 eV below the conduction-band bottom. It takes more than one electron at once (negative U), and there the charge 0 lies 0.41 eV higher.", "Counting from the valence-band top, the study from r²SCAN's energies, in HSE06's gap of 6.8 eV, has (+1/−1) at 4.75 eV. That puts (+1/−1) 2.04 eV below HSE06's conduction-band bottom.", "At a charge of +1, it has 1 O at 0.99 Å. At a charge of −1, it has 1 Zr at 1.83 Å."]}, "run_times": {"this_property": ["Our DFT code, r²SCAN DFPT permittivity and Born charges with their ground state (18 atoms, 45 k-points, further k-points of its own for the field's response): 13 s on 4 vCPUs (AMD EPYC 9R45).", "Our DFT code, RPA@r²SCAN dielectric matrix at one q-point with its ground state (18 atoms, 2 k-points, 964 empty bands, 150 eV screening cutoff): 22 s on 16 vCPUs (Intel Xeon).", "Our DFT code, DD-RSH-CAM single point (18 atoms, 24 k-points): 52 s on 16 vCPUs (AMD EPYC).", "Our DFT code, DD-RSH-CAM's screened stand-in single point with band energies (18 atoms, 24 k-points, bands at 3 k-points): 79 s on 16 vCPUs (Intel Xeon).", "Our DFT code, r²SCAN single point (18 atoms, 45 k-points): 8 s on 4 vCPUs (Intel Xeon 6975P-C).", "Our DFT code, HSE06 single point with band energies (18 atoms, 24 k-points, bands at 3 k-points): 52 s on 16 vCPUs (Intel Xeon).", "Our DFT code, r²SCAN single point with band energies (18 atoms, 90 k-points, bands at 4 k-points): 53 s on 4 vCPUs (AMD EPYC 7R43).", "Our DFT code, r²SCAN DFPT Γ-point phonons, permittivity and Born charges with their ground state (18 atoms, 45 k-points, further k-points of its own for the field's response): 26 s on 16 vCPUs (AMD EPYC).", "pydefect, finite-size charge corrections, 18 runs: 2 to 4 s each on 4 vCPUs, summing to 47 s.", "Its runs, timed or not, include those on the perfect crystal, and the semilocal search for the defect's structures."]}}